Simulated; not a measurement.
{"formula": "Pt5HgP", "space_group": "P4/mmm", "property": "plasma frequency and Fermi velocity", "method": {"name": "r²SCAN", "program": "The DFT code and BoltzTraP2 26.3.1", "known_error": "In our tests on 28 metals, its plasma frequencies missed the measured ones by 13% in the median and were mostly too high, most of all in the magnets Fe and FeSn, at 1.7 and 2.6 times the measured."}, "notes": ["BoltzTraP2 interpolated the bands from 1116 irreducible k-points. The sums over the Fermi surface are at 300 K, without spin–orbit coupling. The plasma frequency is Drude's, unscreened. All electrons are taken to have one mean free path λ, which isn't calculated. Correlations that make electrons heavier are left out."], "structure": {"cell": {"a": 3.934, "c": 7.196}, "sites": [["Pt", "1a", 0, 0, 0], ["Pt", "4i", 0, 0.5, 0.3028], ["Hg", "1c", 0.5, 0.5, 0], ["P", "1b", 0, 0, 0.5]], "relaxed_in": "r²SCAN", "starting_structure": "a calculated one from the Materials Project"}, "values": {"plasma_frequency_eV": 4.4, "rms_fermi_velocity_1e5_m_per_s": 5.42, "resistivity_times_mean_free_path_1e-16_ohm_m2": 15.7, "lowest_plasma_frequency_eV": 3.95, "highest_plasma_frequency_eV": 4.6, "resistivity_times_mean_free_path_along_best_axis_1e-16_ohm_m2": 15.0, "resistivity_times_mean_free_path_along_worst_axis_1e-16_ohm_m2": 17.0}, "ground_state": {"method": "r²SCAN", "program": "dft", "energy_above_hull_meV_per_atom": 0, "magnetic_order": "none"}, "notes_on_the_results": {"notes": ["The plasma frequency is 4.60 eV in the ab plane and 3.95 along c, with a root mean square of 4.40.", "The resistivity times λ is 15.0 × 10⁻¹⁶ Ω m² in the ab plane and 17.0 along c, with a harmonic mean of 15.7."]}, "run_times": {"this_property": ["r²SCAN single point with band energies, 2 runs (7 atoms, 384 k-points): 9 s (bands at 75 k-points) and 12 s (bands at 192 k-points) on 4 vCPUs (AMD EPYC).", "r²SCAN single point with band energies, 5 runs (7 atoms, 384 k-points): from 7 s (bands at 440 k-points) to 12 s (bands at 1,116 k-points) on 16 vCPUs (AMD EPYC), summing to 42 s.", "BoltzTraP2, band interpolation and Boltzmann transport, 4 runs (7 atoms, 5 bands): from 7 s (192 irreducible k-points) to 16 s (1,116 irreducible k-points) on 4 vCPUs (AMD EPYC), summing to 40 s.", "Together these used 15 vCPU-minutes."]}}